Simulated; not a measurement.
{"material": "amorphous Sn₅₂Zn₃₉Ga₉ oxide", "family": "amorphous oxide semiconductors", "design": {"base": "Sn", "second": "Ga", "second_percent": 9, "third": "Zn", "third_percent": 39, "fourth": null, "fourth_percent": 0}, "nominal_atomic_percent": {"Ga": 3.51, "O": 61.01, "Sn": 20.27, "Zn": 15.2}, "method": "One cell of this glass, which learned potentials quenched from the melt and DFT then relaxed. One cell's values scatter about the glass's. Springs kept the hot anions from pairing. So fast a quench leaves more disorder than a real glass has, and the composition may really crystallise or unmix. VASP then calculated the cells in r²SCAN+rVV10 at one k-point, without spin. A cell counts as relaxed if no force is over 0.15 eV/Å. A learned potential proposes how the ions follow a strain or a field, and directions in which it slides are pinned. That can leave one cell's modulus a fifth too high. The moduli are Voigt's averages, an upper bound. Neighbours are counted within 1.32 times the cation's usual distance to its three nearest anions, and their means are over the cations. The mean bond length averages each kind of bond's median. The formation energy is from the elements' crystals and molecules, whose runs had their own cutoff and k-meshes, with no correction. The electrons' responses are plain r²SCAN's. ε∞ is from our DFT code, by perturbation theory on a 3×3×3 mesh, with the cells as VASP had relaxed them. The ions' part of κ is VASP's, with Born charges from a finite field at one k-point. The spectrum is VASP's, of independent electrons on a 3×3×3 mesh, with the empty bands raised by HSE06's shift. Tauc's line is fitted where α is 30,000 to 200,000 per cm, and no gap is given where it ends well below the cells' lowest transitions. The index is at 633 nm, from our DFT code's ε∞, with that spectrum's dispersion.", "check_against_measurements": {"summary": "Against measurements on dense films and bulk glasses of oxides and oxynitrides, this method's mean error, and its root-mean-square error in a change, were: density 1% low and 5% (45 cases); Young's modulus 18% low and 21% (29 cases); index 1% high and 3% (34 cases); dielectric constant κ 3% low and 37% (76 cases); Tauc gap 13% low and 23% (31 cases, and 1 with no value). Over amorphous materials of all sorts, they were 1% high and 2% for 50 bond lengths, and 1% high and 13% for 53 coordination numbers. No formation energy or thermal conductivity was compared. Those cases had ε∞ from VASP's finite field at one k-point, so the index and κ with our DFT code's ε∞ haven't been compared with measurements.", "properties": {"density": {"bar": "met", "least_change_taken_as_resolved": "12%"}, "Young's modulus": {"bar": "missed, with an error in a change of 21% (23% among films), against a bar of 11% and 64% for predicting no change", "least_change_taken_as_resolved": "26%"}, "refractive index": {"bar": "missed, with an error in a change of 4.1% among films, against a bar of 3.5% and 19% for predicting no change", "least_change_taken_as_resolved": "7%"}, "dielectric constant κ": {"bar": "missed, with an error in a change of 37% (45% among films), against a bar of 15% and 90% for predicting no change", "least_change_taken_as_resolved": "57%"}, "mean bond length": {"bar": "missed, with an error in a change of 2.7% among films, against a bar of 2% and 22% for predicting no change", "least_change_taken_as_resolved": "4%"}, "mean coordination number": {"bar": "missed, with an error in a change of 13% (15% among films), against a bar of 10% and 69% for predicting no change", "least_change_taken_as_resolved": "17%"}}}, "atoms_in_the_cell": {"Ga": 2, "O": 61, "Sn": 21, "Zn": 16}, "density_g_per_cm3": 6.292, "youngs_modulus_gpa": 132.771, "mean_coordination": 5.179, "mean_bond_length_angstrom": 2.041, "formation_energy_ev_per_atom": -1.729, "static_dielectric_constant": 13.895, "refractive_index": 2.109, "bulk_modulus_gpa": 115.931, "shear_modulus_gpa": 50.71, "electronic_dielectric_constant": 4.234, "hse06_gap_between_levels_at_gamma_ev": 2.351, "failures": [], "structure_from_the_learned_potential": {"cubic_cell_side_angstrom": 10.727, "positions_angstrom": {"Ga": [[6.84, 1.556, 6.25], [0.916, 9.035, 5.269]], "O": [[1.986, 9.414, 1.203], [7.298, 4.821, 7.798], [6.672, 0.431, 3.713], [1.154, 1.391, 1.629], [5.19, 1.893, 5.407], [3.261, 9.759, 3.412], [7.642, 10.641, 6.258], [7.454, 5.881, 4.666], [2.773, 1.792, 4.299], [4.86, 8.525, 0.248], [2.274, 7.612, 7.173], [9.749, 3.623, 7.794], [1.705, 5.516, 8.534], [10.078, 0.852, 10.217], [4.785, 6.676, 8.737], [10.446, 9.026, 8.761], [7.665, 8.067, 6.929], [4.649, 6.928, 5.998], [0.454, 10.591, 4.349], [5.869, 8.278, 3.619], [10.195, 5.488, 4.782], [4.369, 1.306, 9.955], [0.487, 2.976, 5.614], [6.033, 3.603, 10.458], [10.35, 6.231, 9.975], [7.59, 6.038, 10.253], [1.834, 4.633, 3.257], [6.605, 0.579, 0.287], [4.939, 4.343, 6.674], [4.87, 9.535, 8.222], [4.508, 4.454, 4.059], [1.889, 7.708, 4.55], [9.541, 3.153, 2.852], [0.515, 4.003, 1.097], [3.82, 3.926, 8.85], [8.901, 0.877, 1.868], [2.069, 10.127, 6.32], [2.028, 8.315, 9.57], [8.54, 8.225, 4.087], [9.776, 6.24, 7.409], [1.127, 2.959, 9.309], [3.772, 3.35, 1.46], [8.845, 3.578, 10.589], [7.949, 2.638, 5.193], [10.015, 9.234, 0.73], [2.793, 5.945, 0.638], [4.395, 0.781, 2.091], [7.813, 9.926, 9.175], [7.696, 8.297, 1.207], [6.402, 1.892, 7.998], [4.861, 9.739, 5.472], [10.257, 0.635, 7.146], [5.938, 5.828, 1.78], [0.206, 6.852, 2.151], [2.041, 0.192, 9.061], [2.655, 2.096, 6.979], [10.201, 8.503, 6.232], [3.595, 7.043, 2.838], [8.61, 5.7, 2.084], [6.702, 3.006, 2.152], [2.409, 4.789, 6.124]], "Sn": [[0.785, 9.939, 10.352], [10.518, 4.998, 2.736], [3.647, 3.242, 5.47], [5.806, 3.749, 8.472], [7.365, 4.549, 0.934], [8.896, 6.97, 5.666], [7.295, 7.106, 2.929], [8.907, 5.089, 8.952], [10.181, 2.29, 0.986], [8.27, 10.212, 0.453], [5.297, 2.06, 0.88], [2.87, 2.122, 9.013], [0.575, 7.228, 8.394], [2.943, 9.402, 7.98], [7.933, 1.922, 3.307], [3.916, 5.188, 2.242], [3.503, 5.831, 7.486], [1.088, 1.138, 5.83], [4.005, 8.155, 4.471], [8.956, 9.721, 7.49], [4.571, 0.482, 4.093]], "Zn": [[1.939, 7.515, 1.907], [10.191, 1.913, 8.596], [9.577, 7.302, 0.793], [5.786, 5.377, 5.265], [5.807, 7.968, 7.458], [4.049, 9.689, 1.451], [3.63, 7.274, 10.265], [7.041, 9.475, 4.776], [2.194, 2.753, 2.505], [1.468, 10.551, 2.714], [1.51, 5.846, 4.787], [1.433, 4.868, 10.393], [9.445, 3.713, 5.757], [0.983, 3.942, 7.397], [6.354, 7.435, 0.005], [5.977, 0.189, 9.125]]}}, "structure_relaxed_by_dft": {"cubic_cell_side_angstrom": 10.71, "positions_angstrom": {"Ga": [[6.823, 1.553, 6.246], [0.905, 9.024, 5.249]], "O": [[1.988, 9.401, 1.193], [7.288, 4.817, 7.78], [6.658, 0.428, 3.714], [1.151, 1.379, 1.592], [5.169, 1.888, 5.405], [3.25, 9.742, 3.409], [7.636, 10.622, 6.254], [7.451, 5.865, 4.658], [2.756, 1.782, 4.296], [4.861, 8.523, 0.248], [2.269, 7.601, 7.151], [9.726, 3.619, 7.783], [1.703, 5.509, 8.517], [10.045, 0.846, 10.193], [4.789, 6.667, 8.728], [10.43, 9.012, 8.752], [7.658, 8.044, 6.921], [4.638, 6.914, 5.993], [0.435, 10.589, 4.334], [5.865, 8.255, 3.63], [10.181, 5.477, 4.78], [4.358, 1.308, 9.943], [0.481, 2.974, 5.603], [6.018, 3.606, 10.446], [10.335, 6.226, 9.961], [7.577, 6.028, 10.228], [1.837, 4.615, 3.254], [6.603, 0.587, 0.293], [4.933, 4.332, 6.663], [4.863, 9.53, 8.201], [4.502, 4.449, 4.051], [1.884, 7.694, 4.533], [9.531, 3.14, 2.85], [0.509, 4.0, 1.093], [3.809, 3.932, 8.843], [8.891, 0.867, 1.87], [2.063, 10.113, 6.304], [2.026, 8.305, 9.55], [8.544, 8.206, 4.074], [9.768, 6.226, 7.395], [1.112, 2.957, 9.31], [3.764, 3.34, 1.453], [8.824, 3.568, 10.574], [7.934, 2.637, 5.187], [10.012, 9.219, 0.739], [2.789, 5.934, 0.634], [4.392, 0.786, 2.097], [7.799, 9.89, 9.167], [7.687, 8.282, 1.205], [6.399, 1.892, 8.001], [4.845, 9.722, 5.477], [10.248, 0.625, 7.131], [5.929, 5.816, 1.784], [0.21, 6.841, 2.159], [2.041, 0.197, 9.041], [2.66, 2.091, 6.974], [10.18, 8.489, 6.226], [3.596, 7.035, 2.828], [8.604, 5.685, 2.081], [6.697, 2.997, 2.156], [2.402, 4.779, 6.116]], "Sn": [[0.786, 9.934, 10.333], [10.506, 4.984, 2.737], [3.635, 3.241, 5.457], [5.796, 3.75, 8.461], [7.35, 4.544, 0.937], [8.884, 6.955, 5.656], [7.285, 7.095, 2.918], [8.894, 5.082, 8.94], [10.162, 2.289, 0.971], [8.262, 10.192, 0.455], [5.293, 2.058, 0.882], [2.857, 2.129, 9.004], [0.576, 7.218, 8.379], [2.939, 9.391, 7.96], [7.928, 1.912, 3.307], [3.907, 5.179, 2.233], [3.499, 5.822, 7.478], [1.094, 1.141, 5.819], [3.994, 8.137, 4.466], [8.945, 9.702, 7.481], [4.561, 0.474, 4.092]], "Zn": [[1.935, 7.514, 1.906], [10.154, 1.908, 8.572], [9.571, 7.287, 0.794], [5.786, 5.364, 5.259], [5.797, 7.966, 7.426], [4.033, 9.68, 1.442], [3.631, 7.264, 10.254], [7.033, 9.456, 4.777], [2.19, 2.732, 2.496], [1.45, 10.532, 2.705], [1.509, 5.839, 4.783], [1.436, 4.861, 10.377], [9.421, 3.72, 5.747], [0.97, 3.948, 7.38], [6.348, 7.435, 10.679], [5.966, 0.18, 9.122]]}}, "run_times": ["r²SCAN response to a field in our DFT code, 4 runs (100 atoms): 26 to 33 s each on one H100."]}